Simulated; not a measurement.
{"formula": "CdZnTe2", "space_group": "R3m", "property": "point defect", "of": {"defect": "Zn on Cd's site"}, "method": {"name": "r²SCAN+rVV10 supercell at one k-point, searched from several starting structures in PBEsol, corrected for its size, and set against HSE06's band edges", "program": "VASP 6.6.1, with our DFT code for the band edges and the permittivity, and pydefect 0.10.1 for the correction", "known_error": "This sort of defect wasn't checked systematically, but donors' levels deeper than 0.1 eV were 0.4 eV from measured ones on average, and anion vacancies' 0.6 eV; formation energies were 0.5 eV off for Schottky and Frenkel pairs, nearly all in halides, and a like calculation of neutral oxygen vacancies was 0.8 eV off."}, "notes": ["Charges from +2 to −2 were calculated, in a supercell of 48 atoms whose images lie 11.8 Å apart. There, at one mean-value k-point, away from Γ, VASP relaxed 15 defect structures with PBEsol, and then, with r²SCAN+rVV10, the best at each charge that the defect held. A relaxation stops, often at its first step in the second functional, once it is predicted to gain under 4 meV more in the first or 8 meV in the second, and that gain is counted. One that runs out of steps may have up to 50 meV left. The size correction (after Kumagai and Oba) uses a static permittivity of 10.5 to 10.7 by axis.", "An electron that might trap itself beside it wasn't sought. Only the nearest neighbours are listed, so longer bonds may be left out.", "The remaining notes are on the crystal's structure and ground state.", "The gap in r²SCAN+rVV10 is typically 20 to 30% too narrow, by our tests.", "With spin–orbit coupling a gap in r²SCAN+rVV10 is usually too narrow, so it needn't be nearer the real one than the gap without."], "structure": {"cell": {"a": 4.446, "c": 21.933}, "sites": [["Cd", "3a", 0, 0, 0], ["Zn", "3a", 0, 0, 0.4977], ["Te", "3a", 0, 0, 0.128], ["Te", "3a", 0, 0, 0.6176]], "relaxed_in": "r²SCAN+rVV10", "starting_structure": "a calculated one from the Alexandria database"}, "values": {"host_band_gap_eV": 1.69, "stable_charges": [0], "transition_levels": [], "formation_energy_with_fermi_level_at_valence_band_top_eV": {"0": -0.07}, "formation_energy_with_fermi_level_in_mid_gap_eV": -0.07, "growth_for_these_energies": {"favours_the_defect": "most", "chemical_potentials_from_elements_at_0_K_eV": {"Zn": -0.04, "Cd": 0.0}, "in_equilibrium_with": ["the phases into which the crystal would decompose, in its place", "solid CdTe from the Materials Project", "solid ZnTe from the Materials Project"]}}, "ground_state": {"method": "r²SCAN+rVV10", "program": "our DFT code", "energy_above_hull_meV_per_atom": 21, "magnetic_order": "none"}, "notes_on_the_results": {"notes": ["Aligned by the mean electrostatic potential, HSE06's valence-band top lies 0.23 eV below r²SCAN+rVV10's, and its conduction-band bottom 0.22 eV above r²SCAN+rVV10's, whose gap is 1.23 eV with the supercell's settings. These values leave out spin–orbit coupling, which narrows the ground state's gap by 0.27 eV. Unless it is said below, a deep level stays put while those edges move, so its depth changes by that edge's shift.", "The defect is neutral at every Fermi level, with no level in the gap.", "At a charge of 0, it has 4 Te at 2.64 to 2.68 Å, where Cd had 4 Te at 2.79 Å.", "These energies put the crystal 21 meV per atom above its competing phases of other formulas, which is within the functional's error, so it is taken as level with them, which narrows the chemical potentials' range or fixes them.", "When neutral it costs about nothing, so it mixes freely with the host.", "The remaining notes are on the crystal's structure and ground state.", "Another structure of this formula, one from the Materials Project in space group I-42d, lies 18 meV per atom below the crystal."]}, "run_times": {"this_property": ["Our DFT code, r²SCAN single point, 2 runs (4 atoms): 6 s (108 k-points) and 7 s (338 k-points) on 4 vCPUs (AMD EPYC).", "Our DFT code, r²SCAN single point with band energies, 3 runs (4 atoms): from 4 s (108 k-points, bands at 3 k-points) to 15 s (196 k-points, bands at 4 k-points) on 4 vCPUs (AMD EPYC), summing to 27 s.", "Our DFT code, HSE06 single point (4 atoms, 108 k-points): 17 s on 16 vCPUs (AMD EPYC).", "Our DFT code, r²SCAN DFPT Γ-point phonons, permittivity and Born charges with their ground state (4 atoms, 196 k-points, 784-point k-mesh for the density and further k-points of its own for the field's response): 33 s on 16 vCPUs (AMD EPYC).", "pydefect, finite-size charge corrections, 12 runs: 2 to 3 s each on 4 vCPUs (AMD EPYC), summing to 32 s.", "Its runs, timed or not, include those on the perfect crystal, and any on an element, but not those behind its hull of competing phases."]}}